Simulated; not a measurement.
{"formula": "Y2ScAg", "space_group": "Imm2", "property": "relaxed structure and formation energy", "method": {"name": "r²SCAN", "program": "dft", "known_error": "On alloys and other crystals with few anions or none in our tests, it missed measured formation enthalpies by 0.05 eV per atom and volumes by 1.5% on average. Its competing phases and elements may have used any of our builds. Put on one zero, their energies agreed within 0.13 meV per atom in nine of ten, but about one magnetic run in fifty ended in another state."}, "notes": ["A learned potential took the relaxation's first steps, and DFT finished it. No distortion of lower symmetry was looked for, except any that an order of spins or orbitals brings, so the crystal may be unstable against one.", "The hull is built from a list of measured and predicted phases of these elements, in the same method. Most of those were relaxed by a learned potential and then loosely by DFT, which in a few left the potential's cell as it was.", "In our tests the cohesive energies of 22 transition metals missed by 0.4 eV per atom on average, and a compound carries its elements' errors in proportion.", "The states at the Fermi level are averaged over about 0.1 eV.", "A label such as Y1 counts that element's sites, in the structure's order.", "The formation energy is relative to hcp Y (ferromagnetic in r²SCAN, unlike the real metal; the moments lower that metal by about 40 meV per Y atom), hcp Sc (ferromagnetic in r²SCAN, unlike the real metal; the moments lower that metal by about 40 meV per Sc atom) and fcc Ag.", "Our list of phases has no other structure of this formula, so none was compared."], "values": {"formation_energy_eV_per_atom": -0.104, "energy_above_hull_meV_per_atom": 62, "cohesive_energy_eV_per_atom": 3.89, "band_gap_eV": 0.0, "states_at_fermi_level_per_eV_per_atom": 1.32, "unenhanced_sommerfeld_coefficient_mJ_per_K2_per_mol_of_atoms": 3.11, "density_g_per_cm3": 5.18, "volume_Å3_per_atom": 26.49, "magnetic_order": "none", "dimensions_of_bonding": 3, "is_polar": true, "nearest_neighbours_Å": {"Sc–Ag": 2.85, "Y–Ag": 3.11}, "neighbours": {"Y1": "2 Ag at 3.11 Å, 4 Sc at 3.30 Å and 6 Y (2 at 3.54, 2 at 3.63 and 2 at 3.68 Å)", "Y2": "4 Ag at 3.19 Å, 4 Sc (2 at 3.52 and 2 at 3.69 Å) and 6 Y (2 at 3.54, 2 at 3.63 and 2 at 3.68 Å)", "Sc": "2 Ag at 2.85 Å (79° apart), 8 Y (4 at 3.30, 2 at 3.52 and 2 at 3.69 Å) and 2 Sc at 3.63 Å [distorted anticuboctahedron]", "Ag": "2 Sc at 2.85 Å and 6 Y (2 at 3.11 and 4 at 3.19 Å)"}, "shortest_distances_of_other_pairs_Å": {"Ag–Ag": 3.63}, "lowest_mixture_of_other_formulas": [{"formula": "Y2Ag", "space_group": "Pnma", "share_of_atoms": 0.75, "formation_energy_eV_per_atom": -0.221, "structure_is_by_analogy": true}, {"formula": "Sc", "share_of_atoms": 0.25}], "energy_above_that_mixture_meV_per_atom": 62}, "structure": {"cell": {"a": 3.629, "b": 5.238, "c": 11.146}, "sites": [["Y", "2a", 0, 0, 0], ["Y", "2b", 0, 0.5, 0.2131], ["Sc", "2a", 0, 0, 0.4244], ["Ag", "2b", 0, 0.5, 0.727]], "relaxed_in": "r²SCAN", "before_relaxation": {"source": "a calculated one from the Alexandria database", "space_group": "Imm2", "cell": {"a": 3.626, "b": 5.253, "c": 11.099}, "sites": [["Y", "2a", 0, 0, 0], ["Y", "2b", 0, 0.5, 0.2174], ["Sc", "2a", 0, 0, 0.4331], ["Ag", "2b", 0, 0.5, 0.7312]]}}, "notes_on_the_results": {"notes": ["No lower state came from starting with parallel or opposed spins."]}, "run_times": {"relaxation_and_ground_state": ["The learned potential PET-MAD, first guess at the structure, which DFT may not use (4 atoms): 11 s on 4 vCPUs (AMD EPYC).", "r²SCAN single point, 11 runs: from 10 s (4 atoms, 432 k-points, light settings) to 40 s (8 atoms, 216 k-points, spin-polarised, light settings) on 4 vCPUs (AMD EPYC), summing to 3.7 min.", "r²SCAN single point, 4 runs (8 atoms, spin-polarised, light settings): from 14 s to 25 s (both of those: 240 k-points) on 16 vCPUs (AMD EPYC), summing to 73 s.", "r²SCAN relaxation (4 atoms, 432 k-points, 5 steps): 19 s on 4 vCPUs (AMD EPYC).", "r²SCAN relaxation (4 atoms, 1,944 k-points, 5 steps): 24 s on 16 vCPUs (AMD EPYC).", "r²SCAN single point with band energies (4 atoms, 432 k-points, bands at 327 k-points): 24 s on 4 vCPUs (AMD EPYC).", "Together these used 44 vCPU-minutes."]}}